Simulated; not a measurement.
{"film": "amorphous Ga–Zn oxide (Ga:Zn = 5:1)", "defect": "one added H", "method": "Plane-wave PAW DFT in VASP 6.6.1, with the potentials In_d, Ga_d_GW, Zn, O and H, at 450 eV, in a periodic amorphous cell of about 72 metal atoms, made self-consistent at the one k-point (¼, ¼, ¼). Each run begins with a rough one in PBEsol, which in a charged cell gives a BRMIX warning, as it starts from neutral atoms. Every run is a single point at a structure that r²SCAN relaxed in our DFT code, in a cell that a learned potential had quenched. A defect's structure is a minimum from a search about one site. It needn't be the lowest there, nor its charge the stable one. The cell has one defect for about 100 O, and a uniform background cancels any charge. Its O are matched to the perfect film's by the least movement, which also names any vacant site, and a distance from the defect is from the nearest of that site and its H. r²SCAN and LAK are meta-GGAs, and HSE06 is a screened hybrid. A shift is a core electron's binding energy, as XPS sees it, less its element's mean in the perfect cell. An initial-state shift has no hole, and is that of the depth of r²SCAN's 1s level, for the metals too. A shift with the hole comes from the cost in total energy of taking an electron from one atom's O 1s, In 3d, Ga 2p or Zn 2p shell and out of the cell, while the valence electrons relax, without spin, and the atoms and the other core electrons are held. That cost less the 1s level's depth is set against its mean over eight O, or two atoms of that metal, drawn at random from the perfect cell, and the difference is added to the initial-state shift. A defect's cell is aligned with the perfect one on the levels of the half of the atoms that lie furthest from the defect. The atoms described are any hydroxyl's O, the nearest metal to any H on metal and, where electrons are trapped, the nearby metal or pair of metals whose spheres gain most s electrons in r²SCAN. Beside an H, those must also match the metals that hold the electrons in our DFT code. If that leaves no O or no metal, the most changed one is added, which is that within 4 Å whose 1s level the defect moves most, up or down. In, Ga and Zn count as bonded to O within 2.65, 2.35 and 2.5 Å, and to H within 2.45, 2.2 and 2.25, and H to O within 1.3.", "film's_making": "The film is modelled by 8 cubic, periodic and stoichiometric cells of 174 atoms, with no surface and no hydrogen of their own. A learned potential cooled each from a melt, at 10 K/ps from 1,900 to 700 K, at no pressure. r²SCAN relaxed the cells to zero pressure, though a cube keeps a shear stress of about 1 GPa, and aged them: it put a vacancy (neutral, and +2) or a proton at each O, or a hydride beside each metal atom, relaxed, undid that and relaxed again, and kept any form that was over 0.04 eV lower with no O–O or metal–metal bond. A wider search can still find lower ones. A sputtered or ALD film isn't made so, and its structure may differ.", "known_errors": "An initial-state shift can have the wrong sign beside a defect: in our first 450 or so defects, r²SCAN's hole added 0.4 to 1.0 eV at a hydroxyl, and took 0.3 to 1.0 eV from a metal with trapped electrons, 0.2 ± 0.1 from a hydride's metal and 0.1 ± 0.2 from an O beside a vacancy. Beside a charged defect that was alone, with no free carriers, the shifts would be roughly 0.2 eV higher for each positive charge and lower for each negative one, which can be 100% of them, and that isn't added. The few drawn atoms leave the zero of the shifts with a hole unsure by about 0.04 eV, or 8% of a shift of 0.5 eV. In five defects' cells, a cutoff of 600 eV or four k-points moved r²SCAN's shifts by at most 0.01 eV, or 2% of their mean size. Between gases, such shifts were within about 5% of those of PySCF with all electrons, though each metal had only two or three gases. No larger cell was tried, and no second code has repeated a film.", "lab_check": "Against hydroxyls' measured O 1s shifts in eight crystalline hydroxides and oxyhydroxides, r²SCAN's were 14% (0.16 eV) off on average, mostly too small, which passes our bar of 25%. LAK's and HSE06's were 12% off. In amorphous InGaZnO₄, ZnGa₂O₄ and ZnAl₂O₄, seven separations of O 1s from a metal's line, less the same in that metal's own oxide, were 92% (0.23 eV) off in r²SCAN, which misses that bar, though the sources themselves scatter by 0.1 to 0.3 eV. The shifts of metal–metal bonds in GaSe and InSe had the right sign and were 33% too small, but are too few for a test. No shift at a vacancy or a hydride was checked.", "series": "XPS shifts: added H atoms in amorphous Ga–Zn oxide (Ga:Zn = 5:1)", "cell": {"name": "cell 2, site 131", "atoms_with_no_defect": "Ga60 Zn12 O102", "side_Å": 12.89, "film's_density_g/cm³": 5.2}, "charge": "−1", "hydrogen_is": "a hydroxyl", "atoms_within_4_Å_of_the_defect_or_described_below,_by_their_numbers_in_this_cell,_xyz_in_Å": "H 174: 0.00 0.00 0.00; O 98: -0.74 0.31 -0.55; O 138: 1.35 0.73 1.50; O 133: -1.58 0.40 1.87; Ga 59: -0.07 1.79 -1.74; Ga 11: -1.80 -1.39 1.28; O 172: 1.71 1.46 -1.35; Ga 44: -1.65 -0.73 -1.93; O 102: -0.17 -1.74 2.05; Ga 34: -1.95 1.80 0.72; Ga 41: 0.15 -0.03 2.84; O 87: -2.17 -1.94 -0.46; O 97: -0.81 2.87 -0.36; O 173: 2.58 -1.48 -0.98; Zn 61: 1.43 2.59 1.17; Ga 17: 3.04 0.28 -0.96; O 131: -0.33 -1.86 -2.58; O 139: -1.16 0.85 -2.93; Zn 60: 1.27 -2.75 -1.72; Ga 27: 3.09 0.41 2.10", "about_this_form": ["Its H is bonded as at charge +1, and metals nearby trap the two further electrons. Except in Ga-rich films with no In, such forms nearly always lie over their site's form at +1 in HSE06, even with the Fermi level at the conduction edge."], "atoms": [{"line": "O 1s of atom 98", "is": "a hydroxyl's O", "neighbours_(and_how_many_O_each_metal_has)": "Ga at 1.96 Å (5 O), Ga at 2.02 Å (5 O), Ga at 2.30 Å (5 O); H at 0.974 Å", "from_the_defect_Å": 0.97, "in_the_perfect_film": "Ga at 1.89 Å (5 O), Ga at 2.00 Å (5 O), Ga at 2.06 Å (5 O), Ga at 2.10 Å (5 O)", "moved_from_there_Å": 0.63, "initial-state_shift_in_r²SCAN_eV": 1.12, "of_which_the_change_from_the_perfect_film_eV": 1.25, "shift_with_the_hole_eV": {"r²SCAN": 1.69, "LAK": 1.79, "HSE06": 1.72}}, {"line": "Ga 2p of atom 41", "is": "a metal with a share of the trapped electrons", "neighbours": "O at 1.90, 1.95 and 2.02 Å; nearest metal Ga at 2.48 Å", "from_the_defect_Å": 2.84, "in_the_perfect_film": "O at 1.81, 1.83, 1.87 and 1.89 Å; nearest metal Ga at 2.71 Å", "moved_from_there_Å": 0.29, "s_electrons_gained_in_r²SCAN": 0.15, "initial-state_shift_in_r²SCAN_eV": -0.14, "of_which_the_change_from_the_perfect_film_eV": -0.41, "shift_with_the_hole_eV": {"r²SCAN": -0.57, "LAK": -0.59, "HSE06": -0.63}}], "other_atoms_within_4_Å": {"columns": "the atom (and its neighbours), its distance from the defect in Å, its initial-state shift in r²SCAN, and the change in that from the perfect film, in eV", "rows": ["O 138 (Ga2Zn) 2.14 0.28 0.10", "O 133 (Ga3, was Ga4) 2.48 0.04 0.00", "Ga 59 (5 O) 2.50 -0.02 0.01", "Ga 11 (4 O, was 5 O) 2.61 0.45 0.16", "O 172 (Ga3, was Ga2Zn) 2.62 -0.07 0.35", "Ga 44 (5 O) 2.65 0.47 0.46", "O 102 (Ga2Zn) 2.69 -0.14 -0.23", "Ga 34 (5 O) 2.75 0.40 0.38", "O 87 (Ga3) 2.95 0.70 0.57", "O 97 (Ga3) 3.00 0.92 0.34", "O 173 (Ga2Zn) 3.13 -0.08 0.21", "Zn 61 (3 O, was 4 O) 3.18 0.55 0.61", "Ga 17 (4 O) 3.20 -0.19 0.18", "O 131 (Ga2Zn) 3.20 0.12 0.17", "O 139 (Ga3) 3.26 -0.02 -0.12", "Zn 60 (5 O, was 4 O) 3.48 0.21 0.05", "Ga 27 (4 O) 3.76 -0.26 0.18"]}, "initial-state_shifts_in_r²SCAN_of_the_cell's_101_O_other_than_a_hydroxyl's": {"mean_change_from_the_perfect_film_of_the_9_within_4_Å_eV": 0.15, "greatest_eV": {"here": 0.92, "at_the_same_sites_in_the_perfect_film": 0.73}, "number_over_+0.8_eV": {"here": 2, "at_the_same_sites_in_the_perfect_film": 0}}, "rough_addition_to_the_shifts_beside_the_defect_if_it_were_alone,_with_no_background_or_free_carriers,_as_a_point_charge_in_the_film's_calculated_static_permittivity_eV": -0.24, "mean_seconds_for_one_hole_on_16_vCPUs,_with_the_last_two_starting_from_r²SCAN's_orbitals": {"the start in PBEsol": 315, "r²SCAN": 388, "LAK": 367, "HSE06": 3572}, "run_times": ["r²SCAN ground state, with core levels and field gradients, in VASP, 2 runs (174 to 175 atoms): 378 to 493 s each on 16 vCPUs (AMD EPYC, Intel Xeon).", "single points with a core hole in r²SCAN, then LAK, then HSE06, in VASP, 2 runs (175 atoms): 4,533 to 4,754 s each on 16 vCPUs (AMD EPYC, Intel Xeon).", "LAK ground state, with core levels and field gradients, in VASP (175 atoms): 678 s on 16 vCPUs (Intel Xeon).", "HSE06 ground state, with core levels and field gradients, in VASP (175 atoms): 4,413 s on 16 vCPUs (AMD EPYC)."]}